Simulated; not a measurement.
{"formula": "Na3SbSe3", "space_group": "P2_13", "property": "lattice thermal conductivity", "of": {"temperature_K": 300}, "method": {"name": "the phonons' Boltzmann equation with three-phonon, four-phonon and isotope scattering, and wave-like tunnelling between branches, on forces from r²SCAN+rVV10", "program": "The DFT code, phono3py 4.13 and FourPhonon 1.3, with our own scripts for the force constants", "known_error": "In our test of r²SCAN near 300 K on 7 crystals with such strongly damped phonons, it was typically a factor of 1.4 from the measured value, and mostly too low."}, "notes": ["The crystal is taken as perfectly ordered, and any mixing of its elements on one kind of site, as in a solid solution, would usually lower the conductivity, and greatly if their masses differ widely.", "The conductivity is a mean over directions, for the perfect lattice as it is at 0 K, whether or not that survives to this temperature.", "The force constants were fitted to the forces in 50 randomly displaced supercells, with Born charges found by perturbation theory with r²SCAN.", "The strongest bonds set the cubic forces' share, which says little of a loosely held atom.", "The carriers' medians are weighted by the heat that each mode carries, and that of the free path needn't be the product of the other two. These medians follow whichever modes still carry the heat, so more scattering can raise them.", "Branches are counted from the lowest at each wavevector.", "The phonons' mesh has 125 wavevectors, and a listed mode's share of the heat is that of all its equivalent wavevectors together. The modes nearest Γ also stand for the longer waves that the mesh misses, so their shares, and those of the lowest frequencies, depend on the mesh.", "Tunnelling between branches is in the conductivity, and is left out of the shares of the heat and of the medians.", "Wavevectors q are in the reciprocal axes of the conventional cell.", "The values leave out spin–orbit coupling.", "The remaining notes are on the crystal's structure and ground state.", "The gap in r²SCAN+rVV10 is typically 20 to 30% too narrow, by our tests."], "caution": "Some of these results are doubtful; see the notes after them.", "structure": {"cell": {"a": 8.923}, "sites": [["Na", "4a", 0.0822, 0.0822, 0.0822], ["Na", "4a", 0.3137, 0.3137, 0.3137], ["Na", "4a", 0.8231, 0.8231, 0.8231], ["Sb", "4a", 0.5364, 0.5364, 0.5364], ["Se", "12b", 0.0015, 0.7396, 0.1138]], "relaxed_in": "r²SCAN+rVV10", "starting_structure": "a calculated one from the Materials Project"}, "values": {"conductivity_W_per_m_K": 0.54, "isotopically_pure_conductivity_W_per_m_K": 0.54, "conductivity_in_100_nm_grains_W_per_m_K": 0.48, "frequency_below_which_heat_is_carried_in_100_nm_grains_cm-1": {"50%": 29, "90%": 62}, "percent_of_heat_by_the_lowest_three_branches_in_100_nm_grains": 80, "lattice_thermal_diffusivity_mm2_per_s": 0.34, "isochoric_heat_capacity_MJ_per_m3_K": 1.58, "heat_carriers": {"median_free_path_nm": 11, "median_speed_km_per_s": 1.7, "median_lifetime_ps": 5.6, "percent_of_heat_capacity_that_carries_half_the_heat": 0.65}, "frequency_below_which_heat_is_carried_cm-1": {"50%": 28, "90%": 52}, "percent_of_heat_by_frequency_cm-1": {"0 to 20": 30, "20 to 30": 25, "30 to 40": 28, "40 to 50": 6, "50 to 60": 2, "60 to 70": 1, "70 to 80": 1, "80 to 90": 1, "90 to 100": 2, "over 100": 4}, "percent_of_heat_by_branch": {"1": 29, "2": 28, "3": 26, "4": 4, "5": 2, "6": 0, "7 to 84": 11}, "modes_that_carry_the_most_heat": [{"branch": 3, "at": "q = (1/5, 1/5, 0)", "equivalent_wavevectors": 12, "frequency_cm-1": 33, "speed_km_per_s": 2.8, "lifetime_ps": 5.8, "percent_of_heat": 10.7}, {"branch": 2, "at": "q = (1/5, 0, 0)", "equivalent_wavevectors": 6, "frequency_cm-1": 13, "speed_km_per_s": 1.7, "lifetime_ps": 25, "percent_of_heat": 10.4}, {"branch": 1, "at": "q = (1/5, 0, 0)", "equivalent_wavevectors": 6, "frequency_cm-1": 13, "speed_km_per_s": 1.8, "lifetime_ps": 23, "percent_of_heat": 10.2}, {"branch": 3, "at": "q = (1/5, 0, 0)", "equivalent_wavevectors": 6, "frequency_cm-1": 24, "speed_km_per_s": 3.0, "lifetime_ps": 7.4, "percent_of_heat": 8.8}, {"branch": 1, "at": "q = (1/5, 1/5, 0)", "equivalent_wavevectors": 12, "frequency_cm-1": 18, "speed_km_per_s": 1.7, "lifetime_ps": 7.7, "percent_of_heat": 5.3}, {"branch": 2, "at": "q = (1/5, 1/5, 0)", "equivalent_wavevectors": 12, "frequency_cm-1": 19, "speed_km_per_s": 1.7, "lifetime_ps": 6.5, "percent_of_heat": 4.6}, {"branch": 3, "at": "q = (1/5, 1/5, 1/5)", "equivalent_wavevectors": 8, "frequency_cm-1": 39, "speed_km_per_s": 2.5, "lifetime_ps": 4.1, "percent_of_heat": 3.7}, {"branch": 2, "at": "q = (2/5, 1/5, 1/5)", "equivalent_wavevectors": 24, "frequency_cm-1": 32, "speed_km_per_s": 1.5, "lifetime_ps": 3.4, "percent_of_heat": 2.8}], "heat_capacity_weighted_anharmonic_linewidth_percent_of_frequency": 7.0, "that_linewidth_without_four_phonon_scattering_percent": 4.3, "cubic_forces_at_classical_thermal_displacements_percent_of_harmonic": 24, "four_phonon_percent_of_heat_carrying_phonons_scattering": 12, "tunnelling_percent_of_conductivity": 30}, "ground_state": {"method": "r²SCAN+rVV10", "program": "dft", "energy_above_hull_meV_per_atom": 0, "magnetic_order": "none"}, "notes_on_the_results": {"notes": ["The conductivity would be 10% higher without four-phonon scattering, and unchanged in the relaxation-time approximation.", "Our own correction for the longest sound waves, which phono3py's mesh samples poorly, gives 15% of the conductivity.", "The grains' walls are taken to scatter every phonon. The conductivity in grains includes 0.16 W/(m K) of tunnelling, which was calculated again with the walls' scattering added to the modes' widths.", "Tunnelling isn't calculated again for the mean values without four-phonon scattering and with one isotope of each element, but is held at 0.16 W/(m K).", "By the fitted force constants, the lowest optical mode at Γ is 49 cm⁻¹, with 57% of its kinetic energy on Se and 37% on Sb; and the lowest mode of the waves that double the cell, at X, is 31 cm⁻¹, moving the atoms mostly across the wavevector, with 56% of its kinetic energy on Se, 29% on Sb and 15% on Na. Under 40 cm⁻¹ the fit can be off by tens of cm⁻¹, and can hide a weak instability. A mode can be low because its atoms are heavy, so these shares needn't show which atom is held most loosely.", "At 300 K its phonons are strongly damped. Heat then also shifts their frequencies, which is left out, and can change the value by a third or more.", "A separate calculation of its harmonic spectrum, by frozen waves, found no imaginary mode at its own wavevectors."]}, "run_times": {"this_property": ["Drawing of randomly displaced supercells: 2 s on 4 vCPUs (AMD EPYC).", "r²SCAN+rVV10 single point, 54 runs: from 11 s (112 atoms, 2 k-points) to 96 s (84 atoms, 12 k-points) on 16 vCPUs, summing to 32 min.", "r²SCAN DFPT permittivity and Born charges with their ground state (28 atoms, 3×3×3 k-mesh, further k-points of its own for the field's response): 31 s on 16 vCPUs (Intel Xeon).", "phono3py and FourPhonon, phonon Boltzmann transport with three-phonon scattering and randomly sampled four-phonon processes, after a fit of force constants to given forces (28 atoms, 125 three-phonon q-points): 2.1 min on 16 vCPUs (AMD EPYC).", "Together these used 9.3 vCPU-hours."]}}